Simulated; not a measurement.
{"formula": "YCo2SiC", "space_group": "Cmcm", "property": "orbital make-up of the electronic states", "method": {"name": "r²SCAN, with Löwdin's projections of the states", "program": "our DFT code", "known_error": "In our tests on 61 crystals, our DFT code and VASP agreed within 0.05 eV on a centre and 1 point on a share nine times in ten, but another choice of orbitals often changes a share by 10 to 60% of itself, and typically moves a centre by 0.1 eV, or by 0.3 for an early metal's d and 0.7 for a metal's p."}, "notes": ["Our DFT code projects the states on free atoms' orbitals, made orthogonal by Löwdin's method, and our own script averages over energy, so counts and shares are approximate.", "A shell's centre is the mean energy of the middle 80% of its filled states, over all its element's atoms, and its marks are the means around their 10% and 90% points. Its count includes its share of the bonds, so a formally empty shell has one too.", "Energies are from the Fermi level, and states are counted down to −12 eV, or −17 for Y 4d, Si 3p and C 2p. A shell may have gaps between its marks, so its centre is a mean and needn't be a level. Weight in a distant band can pull a mark far out, and the centre too.", "Densities of states are of both spins, and are converged to about 5%, except beside narrow peaks and in dips. Those at the Fermi level are averaged over about 0.1 eV, so beside a steep edge they take in its tail.", "The rest of the states lies in shells that aren't named, such as most elements' outer s, or in no orbital, as between the atoms. Most metals' empty p shells aren't projected on, so their neighbours' counts and shares take in part of that weight.", "The d shell of Y is wide enough to take in part of the neighbours' states, so its weight in the filled states and at the Fermi level can be too high."], "values": {"filled_shells": {"Y 4d": {"electrons_per_atom": 2.2, "centre_eV": null, "lower_mark_eV": null, "upper_mark_eV": -0.7}, "Co 3d": {"electrons_per_atom": 7.9, "centre_eV": -2.35, "lower_mark_eV": -4.6, "upper_mark_eV": -0.8}, "Si 3p": {"electrons_per_atom": 3.0, "centre_eV": -3.77, "lower_mark_eV": -5.7, "upper_mark_eV": -1.5}, "C 2p": {"electrons_per_atom": 3.2, "centre_eV": -4.26, "lower_mark_eV": -5.5, "upper_mark_eV": -1.9}}, "states_at_the_fermi_level_per_eV_per_atom": 0.33, "mean_states_per_eV_per_atom_in_ranges_from_the_fermi_level": {"−1.5 to 0 eV": 0.82, "−0.3 to 0 eV": 0.37, "0 to 0.3 eV": 0.27, "0 to 1.5 eV": 0.53}, "shares_at_the_fermi_level_percent": {"Co 3d": 63, "Y 4d": 13, "C 2p": 11, "Si 3p": 8, "the rest": 6}, "states_at_the_fermi_level_per_eV_per_atom_of_its_element": {"Y 4d": 0.21, "Co 3d": 0.52, "Si 3p": 0.13, "C 2p": 0.18}}, "structure": {"cell": {"a": 3.712, "b": 10.397, "c": 6.664}, "sites": [["Y", "4c", 0, 0.4479, 0.25], ["Co", "8f", 0, 0.1635, 0.0564], ["Si", "4c", 0, 0.7274, 0.25], ["C", "4a", 0, 0, 0]], "relaxed_in": "r²SCAN", "starting_structure": "a calculated one from the Alexandria database"}, "ground_state": {"method": "r²SCAN", "program": "our DFT code", "energy_above_hull_meV_per_atom": 0, "magnetic_order": "none"}, "notes_on_the_results": {"notes": ["Part of Y 4d lies far down, among the s bands, which pull its lower mark down to −10.0 eV, and can pull its centre too, which comes out at −3.62 eV, so neither is given as a value.", "Within 1.5 eV of the Fermi level the density of states, per eV and atom and averaged over about 0.1 eV, is highest (1.56) at −1.00 eV. It stays above half of that from −2.63 to −0.83 eV, which reaches beyond those 1.5 eV. Within 1.5 eV of the Fermi level it is lowest (0.26) at +0.20 eV."]}, "run_times": {"this_property": ["Our DFT code, r²SCAN single point with density of states (10 atoms, 600 k-points, 3,610-point k-mesh for the density of states): 33 s on 16 vCPUs (AMD EPYC)."]}}